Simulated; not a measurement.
{"formula": "Cs3Sb2Br9", "space_group": "P-3m1", "property": "relaxed structure and ground state", "method": {"name": "BLYP", "program": "dft", "in_general": "The crystal is relaxed with density functional theory in a plane-wave PAW code, using BLYP, a GGA functional, with spin. DFT starts from a learned potential's guess (PET-MAD or PET-OMat) where that lies near the starting structure, and from the starting structure too where the guess goes far. A few collinear magnetic orders are tried wherever a moment survives, and the relaxation keeps the starting symmetry unless such an order lowers it. All this is at 0 K, for perfectly ordered crystals, without zero-point energy, spin–orbit coupling, a Hubbard U or long-range dispersion forces."}, "values": {"volume_Å3_per_atom": 45.19, "density_g_per_cm3": 3.57, "formation_energy_eV_per_atom": -1.231, "band_gap_eV": 2.2, "least_direct_gap_eV": 2.2, "magnetic_order": "none"}, "structure": {"cell": {"a": 8.435, "c": 10.268}, "sites": [["Cs", "1a", 0, 0, 0], ["Cs", "2d", "1/3", "2/3", 0.324], ["Sb", "2d", "1/3", "2/3", 0.8171], ["Br", "3e", 0.5, 0, 0], ["Br", "6i", 0.1775, 0.8225, 0.6717]], "relaxed_in": "BLYP", "starting_structure": "a measured one from the Crystallography Open Database", "before_relaxation": {"space_group": "P-3m1", "cell": {"a": 7.93, "c": 9.716}, "sites": [["Cs", "1a", 0, 0, 0], ["Cs", "2d", "1/3", "2/3", 0.315], ["Sb", "2d", "1/3", "2/3", 0.82], ["Br", "3e", 0.5, 0, 0], ["Br", "6i", 0.163, 0.837, 0.655]]}}, "measured": ["Measured at an unlisted temperature: a = 7.930 Å and c = 9.716 Å (Izvestiya Akademii Nauk SSSR, Neorganicheskie Materialy 29, 410, 1993; COD 1537138). The relaxed volume is 19.6% larger. In the measured cell, the relaxed fractional coordinates put every atom within 0.26 Å of its measured place."], "notes_on_the_results": {"notes": ["Relaxed Cs₃Sb₂Br₉: space group P-3m1, 14 atoms in the primitive cell, 45.19 Å³ per atom, 3.57 g/cm³", "Neighbours: Cs1 has 12 Br (6 at 4.22 and 6 at 4.25 Å) [CsBr₁₂ cuboctahedron]. Cs2 has 12 Br (3 at 4.12, 6 at 4.22 and 3 at 4.23 Å) [CsBr₁₂ cuboctahedron]. Sb has 6 Br (3 at 2.72 and 3 at 3.07 Å). Br1 has 2 Sb at 3.07 Å (180° apart) and 4 Cs (2 at 4.12 and 2 at 4.22 Å). Br2 has 1 Sb at 2.72 Å and 4 Cs (2 at 4.22, 1 at 4.23 and 1 at 4.25 Å).", "DFT ends in this structure both from the starting structure and from a learned potential's guess.", "Formation energy: −1.231 eV per atom, from bcc Cs (space group Im-3m), rhombohedral Sb (space group R-3m) and solid Br₂ (space group Cmce).", "Magnetism: no moments survive from a start with parallel spins.", "Band gap (BLYP): 2.20 eV, direct, at Γ."]}, "run_times": {"this_calculation": ["BLYP single point, 2 runs (14 atoms, 18 k-points, spin-polarised): 9 to 10 s each on 4 vCPUs (AMD EPYC).", "BLYP relaxation, 3 runs (14 atoms, 18 k-points): from 9 s (5 steps) to 18 s (10 steps) on 4 vCPUs (AMD EPYC), summing to 40 s.", "BLYP relaxation (14 atoms, 100 k-points, 2 steps): 7 s on 16 vCPUs (AMD EPYC).", "BLYP single point with band energies, 2 runs (14 atoms, 18 k-points): 7 s (bands at 9 k-points) and 11 s (bands at 35 k-points) on 4 vCPUs (AMD EPYC).", "Together these used 7.0 vCPU-minutes."]}}